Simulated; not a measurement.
{"formula": "B6O", "space_group": "R-3m", "property": "core-level shift in X-ray photoemission", "of": {"line": "B 1s", "reference": "ZrB₂, in space group 191"}, "method": {"name": "r²SCAN without spin–orbit coupling, with a core electron taken out of one atom in a supercell of 112 atoms, and the valence electrons relaxed (ΔSCF). Our own script subtracts the reference crystal's result", "program": "VASP 6.6.1, with our DFT code and pydefect 0.10.1 for a charged supercell's images", "known_error": "In our tests on 16 lines of oxides with a gap, 11 shifts were 0.4 to 1.5 eV above the measured ones, by 1.1 on average, and the others, which were Ti's and those of the narrow-gap Bi₂O₂Se, were up to 0.8 below them."}, "notes": ["The hole leaves the supercell charged. The screening part includes a correction of +0.40 eV for its periodic images, with the electrons' permittivity of 5.4 to 6.0 that our DFT code gives in r²SCAN.", "Counted from the valence band's top, as the known error's measurements of such crystals are too, a shift tells as much of that top as of the atom's charge. Counted from the Fermi level, as most spectra are, the line would lie higher by up to that top's real distance from the conduction band. The top is r²SCAN's, whose error differs between kinds of state, so a small shift between two crystals with unlike tops may be the functional's.", "The sites of B are numbered as the structure lists them, and a value without a site is the mean over its atoms.", "A positive shift is a higher binding energy than the reference's. The initial-state part is from the level's depth in the ground state, and the screening part is positive where the hole is screened less well than in the reference. Satellites, vibrations and surfaces are left out.", "The level's depth is from the crystal's own cell, and the screening part from two runs of the supercell with the same settings, with the hole and without. There the hole's atom is a species of its own, and the others may have softer PAW files.", "The reference was calculated at its measured structure.", "The remaining notes are on the crystal's structure and ground state.", "The gap in r²SCAN is typically 20 to 30% too narrow, by our tests."], "structure": {"cell": {"a": 5.372, "c": 12.28}, "sites": [["B", "18h", 0.1104, 0.8896, 0.3875], ["B", "18h", 0.1581, 0.8419, 0.1404], ["O", "6c", 0, 0, 0.122]], "relaxed_in": "r²SCAN", "starting_structure": "a measured one from the Crystallography Open Database"}, "values": {"binding_energy_from_the_valence_band_top_eV": 187.56, "binding_energy_shift_eV": -0.34, "initial_state_part_eV": -1.42, "screening_part_eV": 1.08, "binding_energy_from_the_valence_band_top_by_site_eV": {"B1": 186.63, "B2": 188.49}, "binding_energy_shift_by_site_eV": {"B1": -1.27, "B2": 0.59}, "initial_state_part_by_site_eV": {"B1": -2.23, "B2": -0.6}, "screening_part_by_site_eV": {"B1": 0.96, "B2": 1.19}, "counted_from": "the valence band's top", "reference_counted_from": "the Fermi level"}, "ground_state": {"method": "r²SCAN", "program": "our DFT code", "energy_above_hull_meV_per_atom": 0, "magnetic_order": "none"}, "run_times": {"this_property": ["Our DFT code, r²SCAN DFPT permittivity and Born charges with their ground state (14 atoms, 6×6×6 k-mesh, 6×6×6 k-mesh for the field's response in a reduced basis): 26 s on 16 vCPUs (AMD EPYC).", "pydefect, image-charge correction: 2 s on 4 vCPUs (AMD EPYC).", "Its runs, timed or not, include those on its reference."]}}